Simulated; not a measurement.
{"formula": "LaTaGe3", "space_group": "P6_3/mmc", "property": "surface energy and work function", "of": {"face": "(1 0 -1 0)", "termination": "Ge, with La at 0.37 Å beneath it as cut"}, "method": {"name": "r²SCAN on a slab", "program": "dft", "known_error": "In our r²SCAN tests, work functions were 0.2 eV too low on average and up to 0.7 (37 faces of 16 crystals), and five elements' mean surface energies within 21% of measurement; compounds' are untested."}, "notes": ["The surface stress is rough: in our test on one face of a metal, it went from 0.8 to 1.9 N/m with the mesh and the thickness.", "The cut breaks 21.4 La–Ge (3.21 to 3.28 Å) and 10.7 Ge–Ge (2.55 Å) bonds per nm², for the two new faces together.", "The slab is bare and stoichiometric. A learned potential (PET-OMat) chose its cut and starting positions, from which r²SCAN relaxed it. A reconstruction may have been missed, and no other thickness was tried.", "The values leave out spin–orbit coupling."], "structure": {"cell": {"a": 6.38, "c": 5.864}, "sites": [["La", "2c", "1/3", "2/3", 0.25], ["Ta", "2a", 0, 0, 0], ["Ge", "6h", 0.8001, 0.6002, 0.25]], "relaxed_in": "r²SCAN", "starting_structure": "a calculated one from the Alexandria database", "slab": {"atoms": 30, "thickness_A": 16.6, "surface_cell": {"a": 5.86, "b": 6.38, "gamma": 90.0}}}, "values": {"surface_energy_J_per_m2": 1.0, "work_function_eV": 3.89, "tensile_surface_stress_averaged_over_directions_N_per_m": 1.8, "outer_atoms_move_out_from_slab_middle_A": {"Ge": 0.04}}, "ground_state": {"method": "r²SCAN", "program": "dft", "energy_above_hull_meV_per_atom": 0, "magnetic_order": "none"}, "run_times": {"this_property": ["The learned potential PET-OMat, first guess at the structure, which DFT may not use (10 atoms): 11 s on 4 vCPUs (AMD EPYC).", "The learned potential PET-OMat, screening and relaxations of candidate slabs, 3 runs (at most 112 atoms): from 48 s (1 face) to 3.8 min (12 faces) on 16 vCPUs (AMD EPYC), summing to 5.6 min.", "r²SCAN relaxation in a fixed cell, 5 runs (cell with vacuum): from 32 s (30 atoms, 42 k-points, 5 steps) to 6.7 min (60 atoms, 15 k-points, 5 steps) on 16 vCPUs (Intel Xeon), summing to 13 min.", "r²SCAN single point, 8 runs: from 31 s (30 atoms, 90 k-points, cell with vacuum) to 6.0 min (60 atoms, 35 k-points, cell with vacuum) on 16 vCPUs (Intel Xeon), summing to 16 min.", "r²SCAN single point, 2 runs (10 atoms): 21 s (972 k-points) and 74 s (1,080 k-points) on 4 vCPUs (Intel Xeon).", "Together these used 9.3 vCPU-hours.", "These runs were for 5 cuts of its faces together."]}}